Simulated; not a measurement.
{"formula": "Mg6NiO8", "space_group": "Fm-3m", "property": "relaxed structure and formation energy", "method": {"name": "r²SCAN+U (U = 2.4 eV on Ni)", "program": "dft", "known_error": "On oxides and halides with a U in our tests, it missed measured formation enthalpies by 0.03 eV per atom and volumes by 1% on average. Its competing phases and elements may have used one too. Put on one zero, their energies agreed within 0.13 meV per atom in nine of ten, but about one magnetic run in fifty ended in another state."}, "notes": ["A learned potential took the relaxation's first steps, and DFT finished it. No distortion of lower symmetry was looked for, except any that an order of spins or orbitals brings, so the crystal may be unstable against one.", "The hull is built from a list of measured and predicted phases of these elements, in the same method. Most of those were relaxed by a learned potential and then loosely by DFT, which in a few left the potential's cell as it was.", "The energies of the metals with a U, and of O₂, F₂ and Cl₂, each have a shift that is fitted to measured formation enthalpies.", "A label such as O1 counts that element's sites, in the structure's order.", "The formation energy is relative to hcp Mg, Ni's fitted energy and O₂'s fitted energy.", "Our list of phases has no other structure of this formula, so none was compared.", "In a compound of low-spin Fe, Co or Ni without moments, the gap in r²SCAN+U can be too wide as well as too narrow."], "structure": {"cell": {"a": 8.327}, "sites": [["Mg", "24d", 0, 0.25, 0.25], ["Ni", "4a", 0, 0, 0], ["O", "8c", 0.25, 0.25, 0.25], ["O", "24e", 0.2275, 0, 0]], "relaxed_in": "r²SCAN+U (U = 2.4 eV on Ni)", "before_relaxation": {"source": "a calculated one from the Alexandria database", "space_group": "Fm-3m", "cell": {"a": 8.422}, "sites": [["Mg", "24d", 0, 0.25, 0.25], ["Ni", "4a", 0, 0, 0], ["O", "8c", 0.25, 0.25, 0.25], ["O", "24e", 0.2273, 0, 0]]}}, "values": {"formation_energy_eV_per_atom": -2.629, "energy_above_hull_meV_per_atom": 0, "band_gap_eV": 2.06, "gap_is_direct": false, "least_direct_gap_eV": 2.42, "density_g_per_cm3": 3.82, "volume_Å3_per_atom": 9.62, "magnetic_order": "none", "dimensions_of_bonding": 3, "is_polar": false, "nearest_neighbours_Å": {"Ni–O": 1.89, "Mg–O": 2.08}, "neighbours": {"Mg": "6 O (2 at 2.08 and 4 at 2.09 Å) [MgO₆ octahedron, angles 80 to 100°]", "Ni": "6 O at 1.89 Å [NiO₆ octahedron]", "O1": "6 Mg at 2.08 Å", "O2": "1 Ni at 1.89 Å and 4 Mg at 2.09 Å"}, "shortest_distances_of_other_pairs_Å": {"Mg–Mg": 2.94, "Mg–Ni": 2.94}, "lowest_mixture_of_other_formulas": [{"formula": "MgO", "space_group": "Fm-3m", "share_of_atoms": 0.622, "formation_energy_eV_per_atom": -3.047, "structure_is_from": "the Materials Project"}, {"formula": "Mg4Ni3O8", "space_group": "I4/mmm", "share_of_atoms": 0.333, "formation_energy_eV_per_atom": -2.152, "structure_is_from": "our own calculations"}, {"formula": "O2", "share_of_atoms": 0.044}], "energy_above_that_mixture_meV_per_atom": -15}, "notes_on_the_results": {"notes": ["Through its 6 O, Mg shares edges with 8 Mg and 2 Ni, and corners with 6 Mg (Mg–O–Mg 170 to 180°). Through its 6 O, Ni shares edges with 12 Mg.", "The relaxed crystal is itself among the listed phases, one built by analogy with a form of Mg₆MnO₈.", "No moments survive from a start with parallel spins.", "Occupations of the d shells' natural orbitals, out of 1 for each spin, with U = 2.4 eV on Ni: Ni, 1.00 × 3, 0.53 × 2 in both spins.", "The band gap is indirect, from Γ to X. The least direct gap lies at a point near k = (0.9, 0, 0). Here k is in the reciprocal axes of the conventional cell."]}, "run_times": {"relaxation_and_ground_state": ["The learned potential PET-OMat, first guess at the structure, which DFT may not use (15 atoms): 10 s on 4 vCPUs (AMD EPYC).", "r²SCAN+U single point, 3 runs (15 atoms): from 6 s to 7 s (both of those: 4×4×4 k-mesh, spin-polarised) on 4 vCPUs (AMD EPYC), summing to 19 s.", "r²SCAN+U relaxation (15 atoms, 4×4×4 k-mesh, 4 steps): 7 s on 4 vCPUs (AMD EPYC).", "r²SCAN+U single point with band energies, 3 runs (15 atoms, 7×7×7 k-mesh): from 7 s (bands at 33 k-points) to 9 s (bands at 12 k-points) on 4 vCPUs (AMD EPYC), summing to 23 s.", "Together these used 3.9 vCPU-minutes."]}}